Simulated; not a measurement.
{"formula": "CaFeRuB2", "space_group": "I-4m2", "property": "optical response and colour of a metal", "method": {"name": "r²SCAN", "program": "our DFT code", "known_error": "In our tests on 21 metals, its reflectance near 633 nm missed the measured one by 4 percentage points in the median, but by 19 to 28 in copper, TiN and AuAl₂, and in an earlier test by 38 in VN."}, "notes": ["The spectrum is that of independent particles, without local fields or spin–orbit coupling. The free electrons' damping isn't calculated, but taken as 0.1 eV. The transitions between bands are smeared by 0.1 eV, and their lifetimes, which would smooth peaks and dips, are left out.", "A reflectance is a flat surface's at normal incidence, and the colour is that of its mirror reflection in daylight. They and ε are means over polarisations. The film is free-standing and has that mean ε, and the sunlight is AM1.5G. The sphere is far smaller than the wavelength, and a value for a range is a mean over photon energy. The dip is the lowest clear local minimum from 390 to 750 nm, and its place is only rough.", "These are the figures of the magnetic order that is given, and can change much with that order. The plasma energy and colour can be far off if the moments are false.", "The lowest plasmon is taken as the first energy at which ε₁ rises through zero with an ε₂ under 2, or under 5 if that zero is sharp. The strongest peak of energy loss can lie far higher. Over 8 eV ε₁ often grazes zero, so the plasmon can be many eV wide, and another zero could have counted. Its energy hasn't been tested against measurement.", "The remaining notes are on the crystal's structure and ground state.", "r²SCAN puts the magnetic metals Cr, Fe and Co too low in energy beside many of their compounds, so one that has been made can seem unstable, most of all where that element is among its competing phases.", "r²SCAN can give a metal moments that are too large, or that the real one lacks, and can choose the wrong order."], "structure": {"cell": {"a": 3.772, "c": 10.093}, "sites": [["Ca", "2a", 0, 0, 0], ["Fe", "2c", 0, 0.5, 0.25], ["Ru", "2d", 0, 0.5, 0.75], ["B", "4e", 0, 0, 0.3294]], "relaxed_in": "r²SCAN", "starting_structure": "a calculated one from the Alexandria database"}, "values": {"unscreened_plasma_energy_of_free_electrons_eV": 2.51, "least_unscreened_plasma_energy_over_polarisations_eV": 0.55, "polarisation_of_plasmon_and_onset": "across c", "lowest_plasmon_eV": 14.72, "interband_onset_eV": null, "reflectance_percent": {"450 nm": 33, "550 nm": 37, "633 nm": 40, "650 nm": 41}, "permittivity_at_633_nm": {"ε1": 2.2, "ε2": 11}, "dip_in_reflectance": {"wavelength_nm": 460, "reflectance_percent": 32}, "interband_ε2": {"0.5 eV": 13, "0.75 eV": 26, "1 eV": 36, "1.25 eV": 19, "1.5 eV": 17, "2 eV": 10, "3 eV": 13, "5 eV": 7.0}, "colour_CIELAB": {"L*": 68, "a*": -1, "b*": 4, "C*": 4}, "sunlight_absorbed_by_an_opaque_piece_percent": 55, "daylight_through_a_10_nm_film_percent": 42, "width_of_hyperbolic_range_eV": 0.05, "absorption_of_a_small_sphere_in_water_um2_per_um3": {"400 to 700 nm": 14, "700 to 1350 nm": 6.7}, "mean_interband_ε2_from_800_to_2500_nm": 24}, "ground_state": {"method": "r²SCAN", "program": "our DFT code", "energy_above_hull_meV_per_atom": 58, "magnetic_order": "ferromagnetic"}, "repeats": [{"of": "a metal's optical spectrum", "report": ["Where the record gives no value, any figure that this repeat has for it isn't a value either.", "Optical spectrum by independent particles, in VASP with r²SCAN, on the structure that r²SCAN relaxed in our DFT code, without local fields or spin–orbit coupling. It takes from our DFT code what the highest bands add to ε₁. The free electrons' damping isn't calculated, but taken as 0.1 eV. VASP smears the transitions by 0.24 eV, against 0.1 in our DFT code, so more of the lowest ones' absorption can show at 0.5 eV.", "The free electrons' plasma energy is 2.57 eV (3.1 across c and 0.7 along c). The plasmon is given for light polarised across c, where the crystal conducts best. That polarisation's ε₁ first rises through zero at 0.47 eV, but with an ε₂ of 26 that is too damped to count as a plasmon. The lowest zero that is sharp, or has little loss, is the plasmon at 14.74 eV.", "The transitions between bands give a mean ε₂ of 14 at 0.5 eV, 29 at 1 eV, 10 at 2 eV, 11 at 3 eV and 7.2 at 5 eV. Up to 8 eV, it has peaks of 29 at 0.9 eV and 11 at 3.1 eV. For light polarised across c, their ε₂ is already over 1 at 0.3 eV, the lowest energy that is looked at, so no onset is given. A clear window, in which it stays under 1 just above the plasmon, is looked for only where the plasmon lies under 5 eV.", "At 633 nm (1.96 eV) the mean ε is 2.9 + 11i, which carries no surface plasmon at this wavelength, so that the quality −ε₁/ε₂ counts as 0, and a flat surface reflects 39%, as a mean over polarisations. By axis, ε is 1.2 + 14i across c and 6.4 + 5.0i along c. By axis it reflects 46% across c and 26% along c, a contrast of 20 points.", "It reflects 35% at 450 nm, 38% at 550 nm and 40% at 650 nm, with a dip to 35% at 459 nm. In daylight that is a lightness L* of 68, with a* = 0 (red is positive and green negative) and b* = 2 (yellow is positive and blue negative), for a chroma of 2.", "An opaque piece absorbs 56% of sunlight (AM1.5G), and a free film 10 nm thick, with its ε averaged over directions, would pass 41% of daylight.", "A sphere of it in water, far smaller than the wavelength, has a cross-section for absorption, in μm² for each μm³, of 15 from 400 to 700 nm and 6.5 from 700 to 1350 nm, as means over photon energy. It has no strong, clear peak between 0.5 and 5 eV, but rises to 55 by 5 eV. The sphere's plasmon needs ε₁ near −3.5 and a small ε₂.", "From 800 to 2500 nm the transitions between bands give a mean ε₂ of 22. Within that range their ε₂ is 14 at 0.5 eV, 25 at 0.75 eV, 29 at 1 eV, 21 at 1.25 eV and 16 at 1.5 eV.", "From 4.40 eV to 6.67 eV, ε₁ is negative for one polarisation and positive for another, and that is the widest of several such stretches. But to count as hyperbolic it has to be larger in size than ε₂ in both, and no such range is 0.05 eV wide. Within that stretch it comes nearest at 5.56 eV, where ε is −1.2 + 6.2i across c and 2.8 + 5.4i along c.", "These values are from the mean of the spectra on several k-meshes, whose plasma energies are 2.6, 2.6 and 2.6 eV."]}], "notes_on_the_results": {"notes": ["The free electrons' plasma energy is 2.51 eV (3.1 across c and 0.5 along c). The plasmon is given for light polarised across c, where the crystal conducts best. That polarisation's ε₁ first rises through zero at 0.45 eV, but with an ε₂ of 22 that is too damped to count as a plasmon. The lowest zero that is sharp, or has little loss, is the plasmon at 14.72 eV.", "Up to 8 eV, the mean ε₂ of the transitions between bands has local peaks of 37 at 1.0 eV and 13 at 3.1 eV. For light polarised across c, the ε₂ of the transitions between bands is already over 1 at 0.3 eV, the lowest energy that is looked at, so no onset is given. A clear window, in which it stays under 1 just above the plasmon, is looked for only where the plasmon lies under 5 eV.", "At 633 nm, by axis, ε is 0.34 + 14i across c and 6.0 + 5.1i along c. Depending on the polarisation, it reflects 47% across c and 25% along c, a contrast of 22 points.", "Between 0.5 and 5 eV, a small sphere of it in water absorbs with its most prominent peak at 2.60 eV, where its cross-section for each volume is 18 μm² per μm³ and ε is 2.3 + 9.1i for the polarisation that absorbs most. By 5 eV that cross-section has risen further, to 55. The sphere's plasmon needs ε₁ near −3.5 and a small ε₂.", "From 0.3 eV, the lowest energy that is looked at, to 0.35 eV the crystal is hyperbolic: ε₁ is negative for one polarisation and positive for another, and in both larger in size than ε₂. The loss matters least at 0.30 eV, where ε is −54 + 41i across c and 19 + 8.0i along c. Its upper end is set by the negative ε₁, and just beyond it ε is −26 + 28i across c."]}, "run_times": {"this_property": ["Our DFT code, r²SCAN single point with independent-particle optics (5 atoms, 1,200 k-points, 300-point k-mesh for the optics, 63 bands, k·p interpolation between the k-points, spin-polarised): 80 s on 4 vCPUs (AMD EPYC)."]}}